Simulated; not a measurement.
{"series": "Co adatoms on Rh(111), with a pseudomorphic cap beneath them", "what_changes": "the cap", "about": "These values are gathered from the members' own records, and the series may have further members that aren't given here. A pair of members is compared in the methods that have both. The methods disagree on it if two put it in opposite orders, each by more than any stated margin, and it's otherwise too close to tell if one is within that margin. Signs are counted likewise. A percentage is null where the mean size is within the margin. Agreement between methods doesn't show that they're right.", "quantities": [{"quantity": "barrier for hopping, in the easiest direction, in eV", "methods_and_checks": [{"for": ["none"], "about": "Plane-wave PAW in the DFT code. Sites and paths were searched on a learned potential that was corrected to each member's first method, and were converged in every semilocal one, while any hybrid's values are single points. A barrier for hopping is the highest saddle on the lowest route that was found from the adatom's lowest site to a copy of it, less that site's energy. On flat faces, mostly of metals, r²SCAN+rVV10's barriers have a median error of 26% against 87 measurements, which misses our mark of 20%."}, {"for": ["1 Co layer", "2 Co layers", "1 Cu layer", "2 Cu layers", "1 Ru layer", "2 Ru layers", "1 Ir layer", "2 Ir layers"], "about": "Plane-wave PAW in the DFT code. Sites and paths were searched on a learned potential that was corrected to each member's first method, and were converged in every semilocal one, while any hybrid's values are single points. A barrier for hopping is the highest saddle on the lowest route that was found from the adatom's lowest site to a copy of it, less that site's energy. On flat faces, mostly of metals, r²SCAN+rVV10's barriers have a median error of 26% against 87 measurements, which misses our mark of 20%. No strained, capped, alloyed or partly covered metal was among them."}], "members": [{"member": "none", "note": "Its own record lists a doubt.", "PBEsol": 0.208, "r²SCAN+rVV10": 0.128, "RPBE": 0.159}, {"member": "1 Co layer", "note": "Its own record lists a doubt.", "PBEsol": 0.117, "r²SCAN+rVV10": 0.14, "RPBE": 0.097}, {"member": "2 Co layers", "note": "Its own record lists a doubt.", "PBEsol": 0.341, "r²SCAN+rVV10": 0.295, "RPBE": 0.128}, {"member": "1 Cu layer", "note": "Its own record lists a doubt.", "PBEsol": 0.077, "r²SCAN+rVV10": 0.053, "RPBE": 0.07}, {"member": "2 Cu layers", "note": "Its own record lists a doubt.", "PBEsol": 0.038, "r²SCAN+rVV10": 0.016, "RPBE": 0.034}, {"member": "1 Ru layer", "note": "Its own record lists a doubt.", "PBEsol": 0.295, "r²SCAN+rVV10": 0.212, "RPBE": 0.231}, {"member": "2 Ru layers", "note": "Its own record lists a doubt.", "PBEsol": 0.324, "r²SCAN+rVV10": 0.202, "RPBE": 0.255}, {"member": "1 Ir layer", "note": "Its own record lists a doubt.", "PBEsol": 0.259, "r²SCAN+rVV10": 0.19, "RPBE": 0.194}, {"member": "2 Ir layers", "note": "Its own record lists a doubt.", "PBEsol": 0.263, "r²SCAN+rVV10": 0.193, "RPBE": 0.209}], "agreement": {"margin": 0.02, "all methods": {"on_each_member's_sign": {"agree": 8, "disagree": 0, "too_close_to_tell": 1}, "on_each_pair's_order": {"agree": 25, "disagree": 5, "too_close_to_tell": 6}}, "r²SCAN+rVV10 against PBEsol": {"on_each_member's_sign": {"agree": 8, "disagree": 0, "too_close_to_tell": 1}, "on_each_pair's_order": {"agree": 29, "disagree": 0, "too_close_to_tell": 7}, "mean_difference": -0.0548, "mean_absolute_difference_as_percent_of_the_mean_size": 28.0, "mean_absolute_difference_in_changes_between_members_as_percent_of_their_mean_size": 38.0}, "RPBE against PBEsol": {"on_each_member's_sign": {"agree": 9, "disagree": 0}, "on_each_pair's_order": {"agree": 30, "disagree": 4, "too_close_to_tell": 2}, "mean_difference": -0.0606, "mean_absolute_difference_as_percent_of_the_mean_size": 28.4, "mean_absolute_difference_in_changes_between_members_as_percent_of_their_mean_size": 47.7}}}, {"quantity": "adsorption energy, in eV", "methods_and_checks": ["Plane-wave PAW in the DFT code. Sites and paths were searched on a learned potential that was corrected to each member's first method, and were converged in every semilocal one, while any hybrid's values are single points. An adsorption energy is from the clean slab and the free atom, and is negative where the atom binds. Against 26 measured adsorption energies of metal atoms, nearly all on metals, r²SCAN+rVV10's median error is 26% (0.53 eV; always guessing the measured median gives 15%), and it binds too strongly in 21. That misses our mark of 10%."], "members": [{"member": "none", "note": "Its own record lists a doubt.", "PBEsol": -4.402, "r²SCAN+rVV10": -3.816, "RPBE": -3.19}, {"member": "1 Co layer", "note": "Its own record lists a doubt.", "PBEsol": -5.039, "r²SCAN+rVV10": -4.16, "RPBE": -3.725}, {"member": "2 Co layers", "note": "Its own record lists a doubt.", "PBEsol": -4.941, "r²SCAN+rVV10": -4.108, "RPBE": -3.501}, {"member": "1 Cu layer", "note": "Its own record lists a doubt.", "PBEsol": -3.627, "r²SCAN+rVV10": -3.369, "RPBE": -2.594}, {"member": "2 Cu layers", "note": "Its own record lists a doubt.", "PBEsol": -3.365, "r²SCAN+rVV10": -3.123, "RPBE": -2.384}, {"member": "1 Ru layer", "note": "Its own record lists a doubt.", "PBEsol": -4.991, "r²SCAN+rVV10": -4.218, "RPBE": -3.744}, {"member": "2 Ru layers", "note": "Its own record lists a doubt.", "PBEsol": -4.679, "r²SCAN+rVV10": -3.888, "RPBE": -3.439}, {"member": "1 Ir layer", "note": "Its own record lists a doubt.", "PBEsol": -4.635, "r²SCAN+rVV10": -4.083, "RPBE": -3.493}, {"member": "2 Ir layers", "note": "Its own record lists a doubt.", "PBEsol": -4.685, "r²SCAN+rVV10": -4.143, "RPBE": -3.525}], "agreement": {"margin": 0.02, "all methods": {"on_each_member's_sign": {"agree": 9, "disagree": 0}, "on_each_pair's_order": {"agree": 30, "disagree": 3, "too_close_to_tell": 3}}, "r²SCAN+rVV10 against PBEsol": {"on_each_member's_sign": {"agree": 9, "disagree": 0}, "on_each_pair's_order": {"agree": 31, "disagree": 3, "too_close_to_tell": 2}, "mean_difference": 0.606, "mean_absolute_difference_as_percent_of_the_mean_size": 13.5, "mean_absolute_difference_in_changes_between_members_as_percent_of_their_mean_size": 41.9}, "RPBE against PBEsol": {"on_each_member's_sign": {"agree": 9, "disagree": 0}, "on_each_pair's_order": {"agree": 31, "disagree": 2, "too_close_to_tell": 3}, "mean_difference": 1.2, "mean_absolute_difference_as_percent_of_the_mean_size": 26.7, "mean_absolute_difference_in_changes_between_members_as_percent_of_their_mean_size": 24.9}}}, {"quantity": "barrier for exchange with a surface atom, in eV", "methods_and_checks": ["Plane-wave PAW in the DFT code. Sites and paths were searched on a learned potential that was corrected to each member's first method, and were converged in every semilocal one, while any hybrid's values are single points. In an exchange the adatom takes a surface atom's place, and that atom becomes the adatom. On flat faces, mostly of metals, r²SCAN+rVV10's barriers have a median error of 26% against 87 measurements, which misses our mark of 20%. No strained, capped, alloyed or partly covered metal was among them."], "members": [{"member": "1 Co layer", "note": "Its own record lists a doubt.", "PBEsol": 0.452, "RPBE": 0.591}, {"member": "2 Co layers", "note": "Its own record lists a doubt.", "PBEsol": 0.453, "r²SCAN+rVV10": 0.274, "RPBE": 0.485}, {"member": "1 Cu layer", "note": "Its own record lists a doubt.", "PBEsol": 0.195, "r²SCAN+rVV10": 0.515, "RPBE": 0.558}, {"member": "2 Cu layers", "note": "Its own record lists a doubt.", "PBEsol": 0.318, "r²SCAN+rVV10": 0.621, "RPBE": 0.717}], "agreement": {"margin": 0.02, "all methods": {"on_each_member's_sign": {"agree": 4, "disagree": 0}, "on_each_pair's_order": {"agree": 2, "disagree": 3, "too_close_to_tell": 1}}, "RPBE against PBEsol": {"on_each_member's_sign": {"agree": 4, "disagree": 0}, "on_each_pair's_order": {"agree": 2, "disagree": 3, "too_close_to_tell": 1}, "mean_difference": 0.233, "mean_absolute_difference_as_percent_of_the_mean_size": 65.8, "mean_absolute_difference_in_changes_between_members_as_percent_of_their_mean_size": 145.9}, "r²SCAN+rVV10 against PBEsol": {"on_each_member's_sign": {"agree": 3, "disagree": 0}, "on_each_pair's_order": {"agree": 1, "disagree": 2}, "mean_difference": 0.148, "mean_absolute_difference_as_percent_of_the_mean_size": 83.0, "mean_absolute_difference_in_changes_between_members_as_percent_of_their_mean_size": 193.4}}}]}